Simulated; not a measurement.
{"formula": "Ca3Pa2MgP6", "space_group": "C2/m", "property": "band gap", "method": {"name": "HSE06, without phonons or spin–orbit coupling, but for the values that name the coupling", "program": "dft", "known_error": "In our three tests on gaps that end in an empty f level, HSE06 without spin–orbit coupling lay 0 to 1.1 eV above the measured optical gap."}, "notes": ["The change that spin–orbit coupling makes to the gap is from HSE06 made self-consistent with it.", "Coordinates of k are in the reciprocal axes of the conventional cell.", "The remaining notes are on the crystal's structure and ground state.", "Few compounds of Pa have been made, so a missing competing phase is likelier than usual."], "values": {"band_gap_eV": 1.47, "gap_type": "indirect", "valence_top_at": "Γ", "conduction_bottom_at": "zone-boundary point k = (0, 1, 0)", "least_direct_gap_eV": 1.53, "least_direct_gap_at": "zone-boundary point k = (0, 1, 0)", "band_gap_with_spin_orbit_eV": 1.43, "least_direct_gap_with_spin_orbit_eV": 1.5}, "structure": {"cell": {"a": 6.993, "b": 12.102, "c": 7.04, "beta": 109.26}, "sites": [["Ca", "2a", 0, 0, 0], ["Ca", "4g", 0, 0.336, 0], ["Pa", "4h", 0, 0.1672, 0.5], ["Mg", "2d", 0, 0.5, 0.5], ["P", "4i", 0.2349, 0, 0.7295], ["P", "8j", 0.247, 0.3292, 0.728]], "relaxed_in": "r²SCAN", "starting_structure": "a calculated one from the Alexandria database"}, "ground_state": {"method": "r²SCAN", "program": "dft", "energy_above_hull_meV_per_atom": 30, "band_gap_eV": 1.22, "band_gap_with_spin_orbit_eV": 1.19, "magnetic_order": "none"}, "run_times": {"this_property": ["HSE06 single point with band energies, 2 runs (12 atoms): 23 s (18 k-points, bands at 1 k-point) and 5.4 min (63 k-points, bands at 6 k-points) on 16 vCPUs.", "HSE06+SOC single point with band energies (12 atoms, 18 k-points, bands at 1 k-point): 8.4 min on 16 vCPUs (Intel Xeon).", "Together these used 3.8 vCPU-hours."]}}